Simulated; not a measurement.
{"formula": "La5RuAg2", "space_group": "Pbam", "property": "orbital make-up of the electronic states", "method": {"name": "r²SCAN, with Löwdin's projections of the states", "program": "our DFT code", "known_error": "In our tests on 61 crystals, our DFT code and VASP agreed within 0.05 eV on a centre and 1 point on a share nine times in ten, but another choice of orbitals often changes a share by 10 to 60% of itself, and typically moves a centre by 0.1 eV, or by 0.3 for an early metal's d and 0.7 for a metal's p."}, "notes": ["Our DFT code projects the states on free atoms' orbitals, made orthogonal by Löwdin's method, and our own script averages over energy, so counts and shares are approximate.", "A shell's centre is the mean energy of the middle 80% of its filled states, over all its element's atoms, and its marks are the means around their 10% and 90% points. Its count includes its share of the bonds, so a formally empty shell has one too.", "Energies are from the Fermi level, and states are counted down to −12 eV, or −17 for La 5d. A shell may have gaps between its marks, so its centre is a mean and needn't be a level. Weight in a distant band can pull a mark far out, and the centre too.", "Densities of states are of both spins, and are converged to about 5%, except beside narrow peaks and in dips. Those at the Fermi level are averaged over about 0.1 eV, so beside a steep edge they take in its tail.", "The rest of the states lies in shells that aren't named, such as most elements' outer s, or in no orbital, as between the atoms. Most metals' empty p shells aren't projected on, so their neighbours' counts and shares take in part of that weight.", "The d shell of La is wide enough to take in part of the neighbours' states, so its weight in the filled states and at the Fermi level can be too high.", "The f shell of La is empty in the free atom, so its count is mixed in from other states, and its weight in the filled states and at the Fermi level depends much on the projection."], "values": {"filled_shells": {"La 5d": {"electrons_per_atom": 2.2, "centre_eV": -1.46, "lower_mark_eV": -3.6, "upper_mark_eV": -0.2}, "La 4f": {"electrons_per_atom": 0.1, "centre_eV": -1.52, "lower_mark_eV": -3.7, "upper_mark_eV": -0.2}, "Ru 4d": {"electrons_per_atom": 7.3, "centre_eV": -2.21, "lower_mark_eV": -2.6, "upper_mark_eV": -1.5}, "Ag 4d": {"electrons_per_atom": 9.7, "centre_eV": -5.16, "lower_mark_eV": -5.3, "upper_mark_eV": -5.0}}, "states_at_the_fermi_level_per_eV_per_atom": 0.92, "mean_states_per_eV_per_atom_in_ranges_from_the_fermi_level": {"−1.5 to 0 eV": 0.76, "−0.3 to 0 eV": 0.98, "0 to 0.3 eV": 1.14, "0 to 1.5 eV": 1.3}, "shares_at_the_fermi_level_percent": {"La 5d": 71, "La 4f": 7, "Ru 4d": 3, "Ag 4d": 1, "the rest": 18}, "states_at_the_fermi_level_per_eV_per_atom_of_its_element": {"La 5d": 1.05, "La 4f": 0.096, "Ru 4d": 0.21, "Ag 4d": 0.053}}, "structure": {"cell": {"a": 8.089, "b": 12.004, "c": 4.922}, "sites": [["La", "2a", 0, 0, 0], ["La", "4g", 0.1429, 0.3033, 0], ["La", "4h", 0.1857, 0.5769, 0.5], ["Ru", "2c", 0, 0.5, 0], ["Ag", "4h", 0.0785, 0.8372, 0.5]], "relaxed_in": "r²SCAN", "starting_structure": "a calculated one from the Alexandria database"}, "ground_state": {"method": "r²SCAN", "program": "our DFT code", "energy_above_hull_meV_per_atom": 9, "magnetic_order": "none"}, "notes_on_the_results": {"notes": ["Within 1.5 eV of the Fermi level the density of states, per eV and atom and averaged over about 0.1 eV, is highest (1.88) at the upper end of that range. Within 1.5 eV of the Fermi level it is lowest (0.36) at −1.45 eV."]}, "run_times": {"this_property": ["Our DFT code, r²SCAN single point with density of states (16 atoms, 105 k-points, 672-point k-mesh for the density of states): 88 s on 16 vCPUs (AMD EPYC)."]}}